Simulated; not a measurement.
{"formula": "Na5BaBr7", "space_group": "Cmcm", "property": "orbital make-up of the electronic states", "method": {"name": "r²SCAN+rVV10, with Löwdin's projections of the states", "program": "our DFT code", "known_error": "In our tests on 61 crystals, our DFT code and VASP agreed within 0.05 eV on a centre and 1 point on a share nine times in ten, but another choice of orbitals often changes a share by 10 to 60% of itself, and typically moves a centre by 0.1 eV, or by 0.3 for an early metal's d and 0.7 for a metal's p."}, "notes": ["Our DFT code projects the states on free atoms' orbitals, made orthogonal by Löwdin's method, and our own script averages over energy, so counts and shares are approximate.", "A shell's centre is the mean energy of the middle 80% of its filled states, over all its element's atoms, and its marks are the means around their 10% and 90% points. Its count includes its share of the bonds, so a formally empty shell has one too.", "Energies are from the valence-band top, and states are counted down to −17 eV. A shell may have gaps between its marks, so its centre is a mean and needn't be a level. Weight in a distant band can pull a mark far out, and the centre too.", "The shares of the highest filled and the lowest empty state are means over any states that are degenerate with them. Those within 0.3 eV can differ, since a flatter band nearby can outweigh that state.", "The rest of the states lies in shells that aren't named, such as most elements' outer s, or in no orbital, as between the atoms. Most metals' empty p shells aren't projected on, so their neighbours' counts and shares take in part of that weight.", "The empty d shell of Ba is projected on for the shares, and not for the counts.", "The d shell of Ba is wide enough to take in part of the neighbours' states, so its weight in the filled states can be too high.", "These states are calculated without spin–orbit coupling, which would split Ba 5p and Br 4p.", "The remaining notes are on the crystal's structure and ground state.", "The gap of a halide in r²SCAN+rVV10 is typically 25 to 35% too narrow, by our tests."], "structure": {"cell": {"a": 4.297, "b": 13.714, "c": 24.672}, "sites": [["Na", "4a", 0, 0, 0], ["Na", "8f", 0, 0.2749, 0.0707], ["Na", "8f", 0, 0.4588, 0.6411], ["Ba", "4c", 0, 0.797, 0.25], ["Br", "4c", 0, 0.4684, 0.25], ["Br", "8f", 0, 0.0953, 0.6117], ["Br", "8f", 0, 0.1813, 0.1736], ["Br", "8f", 0, 0.3652, 0.5349]], "relaxed_in": "r²SCAN+rVV10", "starting_structure": "a calculated one from the Alexandria database"}, "values": {"filled_shells": {"Ba 5p": {"electrons_per_atom": 6.0, "centre_eV": -11.09, "lower_mark_eV": -11.6, "upper_mark_eV": -11.0}, "Br 4p": {"electrons_per_atom": 5.8, "centre_eV": -0.99, "lower_mark_eV": -1.9, "upper_mark_eV": -0.3}}, "shares_within_0.3_eV_of_the_valence_band_top_percent": {"Br 4p": 99, "the rest": 1}, "shares_within_0.3_eV_of_the_conduction_band_bottom_percent": {"Ba 5d": 82, "Br 4p": 7, "the rest": 11}, "shares_of_the_highest_filled_state_percent": {"Br 4p": 99, "the rest": 1}, "shares_of_the_lowest_empty_state_percent": {"Ba 5d": 82, "Br 4p": 6, "the rest": 12}}, "ground_state": {"method": "r²SCAN+rVV10", "program": "our DFT code", "energy_above_hull_meV_per_atom": 18, "magnetic_order": "none"}, "notes_on_the_results": {"notes": ["The highest energy at which Ba 5p holds most of the states is −10.90 eV, and the next band begins 8.65 eV above that."]}, "run_times": {"this_property": ["Our DFT code, r²SCAN+rVV10 single point with density of states, 2 runs (26 atoms, 108 k-points, 588-point k-mesh for the density of states): 2.2 to 2.3 min each on 16 vCPUs (Intel Xeon).", "Of these, the runs added for the analysis of the shells (methods run: r²SCAN+rVV10) used 37 vCPU-minutes.", "Of these, the runs added for the analysis of the band edges (methods run: r²SCAN+rVV10) used 35 vCPU-minutes.", "A calculation may also rest on runs that weren't added for it."]}}